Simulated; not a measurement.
{"formula": "Al3O3N", "space_group": "R-3m", "property": "point defect", "of": {"defect": "S on N's site"}, "method": {"name": "DD-RSH-CAM supercell at one k-point, with the atoms held where r²SCAN left them after a search in PBEsol, and corrected for its size", "program": "VASP 6.6.1, with our DFT code for the band gap and the permittivities, and pydefect 0.10.1 for the correction", "known_error": "Seventeen donors' levels were 0.19 eV from measured ones on average, but the six deeper than 0.1 eV were 0.4 off and the worst 1.7."}, "notes": ["Charges from +1 to −1 were calculated, in a supercell of 84 atoms whose images lie 9.8 Å apart. There, at one mean-value k-point, away from Γ, VASP relaxed eleven defect structures with PBEsol, and then, with r²SCAN, the best at each charge that the defect held. A relaxation stops, often at its first step in the second functional, once it is predicted to gain under 4 meV more in the first or 8 meV in the second, and that gain is counted. One that runs out of steps may have up to 50 meV left. The size correction (after Kumagai and Oba) uses a static permittivity of 9.6 to 10.2 by axis.", "Only the nearest neighbours are listed, so longer bonds may be left out.", "In our tests on nine oxides of Zn, Cd or main-group metals, DD-RSH-CAM's gap was always wider than the measured one, by 0.7 eV on average. So this gap may be too wide, and levels may lie nearer one edge or both than is given.", "The remaining notes are on the crystal's structure and ground state.", "The gap in r²SCAN is typically 20 to 30% too narrow, by our tests."], "caution": "Some of these results are doubtful; see the notes after them.", "values": {"host_band_gap_eV": 7.31, "stable_charges": null, "transition_levels": [{"charges": "+1/-1", "above_valence_band_eV": null, "below_conduction_band_eV": null}]}, "structure": {"cell": {"a": 5.617, "c": 13.954}, "sites": [["Al", "3a", 0, 0, 0], ["Al", "6c", 0, 0, 0.3675], ["Al", "9d", 0.5, 0, 0.5], ["O", "18h", 0.1579, 0.8421, 0.0826], ["N", "6c", 0, 0, 0.2376]], "relaxed_in": "r²SCAN", "starting_structure": "a calculated one from the Materials Project"}, "ground_state": {"method": "r²SCAN", "program": "our DFT code", "energy_above_hull_meV_per_atom": 57, "magnetic_order": "none"}, "notes_on_the_results": {"notes": ["VASP then ran DD-RSH-CAM on two of the defect's structures and on the perfect cell, with the atoms held. Those are the states that were stable in r²SCAN or might become so, and the hybrid hasn't tested any other charge. The valence-band top is the perfect cell's highest level, moved by r²SCAN's step from its k-point to the true top, and the gap of 7.3 eV is DD-RSH-CAM's by our DFT code. DD-RSH-CAM's share of exact exchange falls from 100% at short range to 30% at long range, which is the inverse of the crystal's electronic permittivity, and is half way between at 0.3 Å.", "As the Fermi level rises through the gap, the defect's charge seems to go from +1 to −1. (+1/−1) isn't settled: at a charge of 0, the search for a trapped electron found only one that has at most a quarter of its orbital on any one atom, and whose depth this method can't give. Such a carrier can still be a small polaron that one atom shares with its neighbours. By r²SCAN or r²SCAN+rVV10, with the self-interaction taken out, most that we examined had over two thirds of their orbital on seven atoms. Whatever that state's energy, the charges +1 and −1 cross 5.69 eV above the valence-band top and 1.63 eV below the conduction-band bottom, so the donor level is at least that deep. The charge of −1 may not be stable at all, since the state at a charge of 0 may lie lower.", "Counting from the valence-band top, the study from r²SCAN's energies, in HSE06's gap of 5.9 eV, has (+1/−1) unsettled at 4.89 eV. Not all of that study's levels are settled.", "At a charge of +1, it has 4 Al at 2.11 to 2.19 Å, where N had 4 Al at 1.81 to 1.90 Å. At a charge of −1, it has 4 Al at 2.21 to 2.33 Å, where N had 4 Al at 1.81 to 1.90 Å, and lies 0.3 Å off the site, and one Al atom has moved 0.8 Å away from the defect's site.", "Another form of this crystal is 4 meV per atom lower, so this one may be unstable to a distortion that this supercell can't hold."]}, "run_times": {"this_property": ["Our DFT code, r²SCAN DFPT permittivity and Born charges with their ground state (14 atoms, 4×4×4 k-mesh, further k-points of its own for the field's response): 6 s on 16 vCPUs (AMD EPYC).", "Our DFT code, RPA@r²SCAN dielectric matrix at one q-point with its ground state (14 atoms, 4 k-points, 1,141 empty bands, 150 eV screening cutoff): 10 s on 16 vCPUs (AMD EPYC).", "Our DFT code, DD-RSH-CAM single point (14 atoms, 50 k-points): 15 s on 16 vCPUs (AMD EPYC).", "Our DFT code, r²SCAN single point (14 atoms, 4×4×4 k-mesh): 5 s on 4 vCPUs (AMD EPYC).", "Our DFT code, HSE06 single point (14 atoms, 50 k-points): 9 s on 16 vCPUs (AMD EPYC).", "Our DFT code, r²SCAN single point with band energies (14 atoms, 5×5×5 k-mesh, bands at 4 k-points): 9 s on 4 vCPUs (AMD EPYC).", "Our DFT code, r²SCAN DFPT Γ-point phonons, permittivity and Born charges with their ground state (14 atoms, 4×4×4 k-mesh, further k-points of its own for the field's response): 13 s on 16 vCPUs (AMD EPYC).", "pydefect, finite-size charge corrections, 16 runs: 2 to 8 s each on 4 vCPUs, summing to 74 s.", "Its runs, timed or not, include those on the perfect crystal, and the semilocal search for the defect's structures."]}}